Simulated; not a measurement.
{"formula": "AgAlTe2", "space_group": "I-42d", "property": "point defect", "of": {"defect": "F on Te's site"}, "method": {"name": "HSE06 supercell at one k-point, with the atoms held where r²SCAN+rVV10 left them after a search in PBEsol, and corrected for its size", "program": "VASP 6.6.1, with our DFT code for the band gap and the permittivities, and pydefect 0.10.1 for the correction", "known_error": "Twenty donors' levels were 0.13 eV from measured ones on average, but the eight deeper than 0.1 eV were 0.3 off and the worst 1.2."}, "notes": ["Charges from +1 to −3 were calculated, in a supercell of 48 atoms whose images lie 11.7 Å apart. There, at one mean-value k-point, away from Γ, VASP relaxed 16 defect structures with PBEsol, and then, with r²SCAN+rVV10, the best at each charge that the defect held. A relaxation stops, often at its first step in the second functional, once it is predicted to gain under 4 meV more in the first or 8 meV in the second, and that gain is counted. One that runs out of steps may have up to 50 meV left. The size correction (after Kumagai and Oba) uses a static permittivity of 9.3 to 9.4 by axis.", "Only the nearest neighbours are listed, so longer bonds may be left out.", "The remaining notes are on the crystal's structure and ground state.", "r²SCAN+rVV10 puts Cu's and Ag's filled d levels too high, so such a compound's gap is typically 0.6 to 1.1 eV too narrow, and can close.", "With spin–orbit coupling a gap in r²SCAN+rVV10 is usually too narrow, so it needn't be nearer the real one than the gap without."], "values": {"host_band_gap_eV": 2.12, "stable_charges": [1, -1], "transition_levels": [{"charges": "+1/-1", "above_valence_band_eV": 1.17, "below_conduction_band_eV": 0.95}]}, "structure": {"cell": {"a": 6.344, "c": 12.019}, "sites": [["Ag", "4a", 0, 0, 0], ["Al", "4b", 0, 0, 0.5], ["Te", "8d", 0.2706, 0.25, 0.125]], "relaxed_in": "r²SCAN+rVV10", "starting_structure": "a measured one from the Crystallography Open Database"}, "ground_state": {"method": "r²SCAN+rVV10", "program": "our DFT code", "energy_above_hull_meV_per_atom": 0, "magnetic_order": "none"}, "notes_on_the_results": {"notes": ["VASP then ran HSE06 on four of the defect's structures and on the perfect cell, with the atoms held. Those are the states that were stable in r²SCAN or might become so, and the hybrid hasn't tested any other charge. The valence-band top is the perfect cell's highest level, moved by r²SCAN's step from its k-point to the true top, and the gap of 2.1 eV is HSE06's by our DFT code. These values leave out spin–orbit coupling, which narrows the ground state's gap by 0.16 eV.", "As the Fermi level rises through the gap, the defect's charge goes from +1 to −1. (+1/−1) lies 1.17 eV above the valence-band top and 0.95 eV below the conduction-band bottom. It takes more than one electron at once (negative U), and there the charge 0 lies 0.38 eV higher.", "Counting from the valence-band top, the study from r²SCAN+rVV10's energies, in the same gap, has (+1/−1) at 0.96 eV.", "At a charge of +1, it has 2 Al at 1.89 Å, where Te had 2 Al at 2.62 Å and 2 Ag at 2.78 Å, and lies 1.2 Å off the site, and 2 Ag atoms have moved 0.7 Å away from the defect's site. At a charge of −1, it has 2 Al at 1.76 to 1.97 Å, where Te had 2 Al at 2.62 Å and 2 Ag at 2.78 Å, and lies 1.6 Å off the site, and one Ag atom has moved 1.3 Å towards the defect's site."]}, "run_times": {"this_property": ["Our DFT code, r²SCAN single point, 2 runs (8 atoms): 4 s (36 k-points) and 7 s (147 k-points) on 4 vCPUs (AMD EPYC).", "Our DFT code, r²SCAN single point with band energies, 3 runs (8 atoms): from 6 s (36 k-points, bands at 3 k-points) to 15 s (36 k-points, bands at 49 k-points) on 4 vCPUs (AMD EPYC), summing to 27 s.", "Our DFT code, HSE06 single point with band energies (8 atoms, 75 k-points, bands at 4 k-points): 1.8 min on 16 vCPUs (AMD EPYC).", "Our DFT code, r²SCAN DFPT Γ-point phonons, permittivity and Born charges with their ground state (8 atoms, 75 k-points, 6×6×6 k-mesh for the density and further k-points of its own for the field's response): 60 s on 16 vCPUs (AMD EPYC).", "pydefect, finite-size charge corrections, 20 runs: 2 to 3 s each on 4 vCPUs (Intel Xeon), summing to 41 s.", "Its runs, timed or not, include those on the perfect crystal, and the semilocal search for the defect's structures."]}}